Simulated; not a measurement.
{"formula": "C5H8IN3", "space_group": "P2_1/c", "property": "Bader charges", "method": {"name": "r²SCAN+rVV10, with Bader's analysis of the density", "program": "our DFT code", "known_error": "In our tests on over 100 crystals, our DFT code's and VASP's mean charges of an element differed by 0.01 e in the median, and by about 0.3 e at most, in perchlorates, where our DFT code's match a calculation with all the electrons."}, "notes": ["Sites are numbered by element in the order of the structure's list, and are given only where an element's atoms differ by 0.05 e or more.", "A Bader charge is not an oxidation state: in a salt it's usually smaller, and in an alloy it also counts how the atoms share the space.", "Our own script averages the atoms' charges, and gives any maximum of the density on a bond between two like atoms of a non-metal or metalloid to those atoms.", "The values leave out spin–orbit coupling.", "The remaining notes are on the crystal's structure and ground state.", "In a crystal of molecules, the gap in r²SCAN+rVV10 was typically 35 to 45% narrower than by G₀W₀ in our tests.", "With spin–orbit coupling a gap in r²SCAN+rVV10 is usually too narrow, so it needn't be nearer the real one than the gap without."], "values": {"mean_charges_e": {"C": 0.6, "H": 0.2, "N": -1.31, "I": -0.69}, "charges_of_unlike_sites_e": {"C1": 0.6, "C2": 0.41, "C3": 0.54, "C4": 0.28, "C5": 1.19, "H1": 0.11, "H2": 0.08, "H3": 0.17, "H4": 0.14, "H5": 0.09, "H6": 0.1, "H7": 0.46, "H8": 0.46, "N1": -1.35, "N2": -1.27, "N3": -1.31}, "mean_basin_volumes_Å3": {"C": 9.0, "H": 5.3, "N": 14.9, "I": 54.3}}, "structure": {"cell": {"a": 6.882, "b": 13.16, "c": 10.755, "beta": 129.46}, "sites": [["C", "4e", 0.0536, 0.1154, 0.3094], ["C", "4e", 0.0729, 0.5975, 0.1325], ["C", "4e", 0.1023, 0.2461, 0.5195], ["C", "4e", 0.1719, 0.648, 0.96], ["C", "4e", 0.2205, 0.2365, 0.9517], ["H", "4e", 0.037, 0.0619, 0.2262], ["H", "4e", 0.0339, 0.6247, 0.8345], ["H", "4e", 0.1297, 0.206, 0.1111], ["H", "4e", 0.2, 0.5345, 0.1681], ["H", "4e", 0.2602, 0.7189, 0.9674], ["H", "4e", 0.3136, 0.5892, 0.0298], ["H", "4e", 0.3522, 0.0949, 0.0515], ["H", "4e", 0.4329, 0.1379, 0.9359], ["N", "4e", 0.0432, 0.6649, 0.0266], ["N", "4e", 0.1968, 0.1971, 0.3484], ["N", "4e", 0.358, 0.1523, 0.9908], ["I", "4e", 0.3651, 0.5794, 0.697]], "relaxed_in": "r²SCAN+rVV10", "starting_structure": "a measured one from the Crystallography Open Database"}, "ground_state": {"method": "r²SCAN+rVV10", "program": "our DFT code", "energy_above_hull_meV_per_atom": 190, "magnetic_order": "none"}, "run_times": {"this_property": ["Our DFT code, r²SCAN+rVV10 single point with Bader charges (68 atoms, 48 k-points): 27 s on 16 vCPUs (AMD EPYC)."]}}